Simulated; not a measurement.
{"formula": "Ba2S", "space_group": "P4/nmm", "property": "Bader charges", "method": {"name": "r²SCAN+rVV10, with Bader's analysis of the density", "program": "our DFT code", "known_error": "In our tests on over 100 crystals, our DFT code's and VASP's mean charges of an element differed by 0.01 e in the median, and by about 0.3 e at most, in perchlorates, where our DFT code's match a calculation with all the electrons."}, "notes": ["Sites are numbered by element in the order of the structure's list, and are given only where an element's atoms differ by 0.05 e or more.", "A Bader charge is not an oxidation state: in a salt it's usually smaller, and in an alloy it also counts how the atoms share the space.", "Our own script averages the atoms' charges, and gives any maximum of the density on a bond between two like atoms of a non-metal or metalloid to those atoms.", "Electrons between the atoms, as in an electride, count as an atom's unless the density has a maximum there."], "values": {"mean_charges_e": {"Ba": 0.76, "S": -1.52}, "charges_of_unlike_sites_e": {"Ba1": 1.34, "Ba2": 0.18}, "mean_basin_volumes_Å3": {"Ba": 46.3, "S": 37.5}}, "structure": {"origin_choice": 2, "cell": {"a": 4.524, "c": 12.707}, "sites": [["Ba", "2c", 0.25, 0.25, 0.1222], ["Ba", "2c", 0.25, 0.25, 0.6278], ["S", "2c", 0.25, 0.25, 0.8743]], "relaxed_in": "r²SCAN+rVV10", "starting_structure": "a calculated one from the Open Quantum Materials Database"}, "ground_state": {"method": "r²SCAN+rVV10", "program": "our DFT code", "energy_above_hull_meV_per_atom": 62, "magnetic_order": "none"}, "run_times": {"this_property": ["Our DFT code, r²SCAN+rVV10 single point with Bader charges (6 atoms, 384 k-points): 19 s on 4 vCPUs (AMD EPYC)."]}}